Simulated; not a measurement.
{"property": "XPS core-level shifts at a defect", "host": "monoclinic ZrO₂", "formula": "ZrO2", "space_group": "P2_1/c", "defect": "Bi on a site of Zr", "symbol": "Bi_Zr(-1)", "charge": -1, "series": ["Core-level shifts of the host's atoms around a guest on a site of Zr in monoclinic ZrO₂"], "method": "Every value is calculated by DFT, and not measured, in the plane-wave PAW program VASP 6.6.1. The cell has 144 sites, on a lattice from r²SCAN in our DFT code, with one mean-value k-point, a cutoff of 410 eV and the PAW files Bi_d, O and Zr_sv. The start is the lowest state of this charge in an earlier search of many sites, shapes and spins, in r²SCAN and HSE06. Its relaxation is in the meta-GGA r²SCAN, as a closed shell. That state's bonds, charges and core levels are used to choose at most three atoms, within 5.5 Å of the defect. On that structure, r²SCAN, the screened hybrid HSE06 and the GGA PBEsol give each one's binding energy as the difference of two total energies (ΔSCF), without and with a whole core hole. Its electron leaves the cell, the valence electrons relax, and the atoms and the other core electrons are held. The hole has no spin, and there is no spin–orbit coupling. Such an energy holds a constant of the PAW file, so only its shift is given, from a reference in the same supercell. Our own code aligns each cell with the perfect one by its far atoms' core levels, and takes out the potential of a charged defect's images, as Kumagai and Oba's point charges (Phys. Rev. B 89, 195205) in the crystal's calculated static permittivity. Bader charges are from critic2, with the smooth valence density summed in the whole density's basins, so they can differ from all-electron ones. The warm-ups start from neutral atoms' density, which in a charged cell draws a harmless warning from VASP's mixer (BRMIX).", "definitions": "A positive shift is to a higher binding energy. It's that between two peaks of one sample, with one Fermi level, in the limit of few defects. A defect that moves the Fermi level also moves all the peaks together, which isn't counted. A charged defect's own potential is counted, with no screening by free carriers or by a nearby defect of the other sign. The initial-state part is from the Kohn–Sham core level in the ground state, and the screening part is the rest, which is negative where the electrons screen the hole better than at the reference. The final state is the one that an SCF with a closed shell reached, and there are no satellites, widths or intensities. Few atoms lie beside a dilute defect, so a shift doesn't show that its peak could be seen. A small v is a vacancy.", "lab_check": "This method missed its lab check, whose mark was a mean miss of 25%. On 36 shifts of a host's atom with one or two known bonds changed, r²SCAN's mean miss was 0.63 eV, or 56% of the measured shifts' mean size (59% in HSE06 and 52% in PBEsol). Of the 34 that were measured at 0.3 eV or more, it gave 33 the right sign and 1 almost no shift, but it gave the smaller shift of Si–H in silicon the wrong sign. All are lines of O, C, Si, Ge or As, so no metal's line was checked, and none was measured at a lone defect in a bulk crystal. They are of the same bond at a surface, at an interface or in a film, where its strain, screening and charge differ. Our shift was too large in 13 of the 14 where our defect was charged (mostly O–H), and too small in 15 of the 22 where it was neutral. On 6 shifts between two forms of a guest, mostly in heavily doped or implanted samples, r²SCAN's mean miss was 2.55 eV (89%), with every sign right. Most of that miss is from two shifts in SiO₂ between forms of opposite charge, which it made about 2.5 times too large.", "known_error": "In our tests in r²SCAN, a cell about twice as large moved 35 shifts at 16 charged defects by a mean 0.02 eV (1.5% of their mean size) and at most 0.08, and 12 shifts at 6 neutral ones by a mean 0.04 eV (6%) and at most 0.15, at a deep defect in silicon. A cutoff of 600 eV with harder PAW files for the light elements moved 20 shifts by a mean 0.01 eV (0.7%). Like atoms' core levels in the perfect cells differ by up to 0.04 eV, and mostly by under 0.01, so a shift of under 0.1 eV means little. Searching 47 defects again, with three times the random moves, found a state that was over 0.1 eV lower at 5 of their 154 stable charges (3%), all in oxides.", "notes": ["Bi's own line isn't given, as this defect is the reference for Bi's other forms in this crystal."], "lines": [{"line": "O 1s", "atom": "O6", "which": "the O whose bonds the defect changes most, or one of several such, which is on or near a site of its own, 2.4 Å from the nearest part of the defect", "neighbours_in_r²SCAN": "3 Zr at 2.13 to 2.22 Å and 1 Bi at 2.42 Å", "Bader_charge_in_r²SCAN_e": -1.34, "against": "the line of O on the same kind of site in the perfect crystal", "shift_eV": {"r²SCAN": -0.53, "HSE06": -0.57, "PBEsol": -0.5}, "shift_from_the_mean_line_of_all_its_sites_eV": {"r²SCAN": -0.31, "HSE06": -0.32, "PBEsol": -0.28}, "agreement_between_methods": "The three methods agree on the sign. They span 0.07 eV, or 13% of their mean size.", "parts_in_r²SCAN_eV": {"initial_state": -0.37, "screening": -0.16}, "alignment_and_images_included_in_r²SCAN_eV": -0.1, "reference_sites_in_r²SCAN": [{"is_this_atom's": true, "share": 0.5, "neighbours": "4 Zr at 2.15 to 2.27 Å", "Bader_charge_e": -1.36, "shift_from_the_mean_eV": 0.22}, {"share": 0.5, "neighbours": "3 Zr at 2.05 to 2.16 Å", "Bader_charge_e": -1.3, "shift_from_the_mean_eV": -0.22}]}, {"line": "Zr 3d", "atom": "Zr17", "which": "of the Zr at and around the defect, the one with the largest initial-state shift, which is on or near a site of its own, 4.0 Å from the nearest part of the defect", "neighbours_in_r²SCAN": "7 O at 2.00 to 2.27 Å", "Bader_charge_in_r²SCAN_e": 2.64, "against": "the line of Zr in the perfect crystal", "shift_eV": {"r²SCAN": -0.3, "HSE06": -0.3, "PBEsol": -0.29}, "agreement_between_methods": "The three methods agree on the sign. They span 0.01 eV, or 3% of their mean size.", "parts_in_r²SCAN_eV": {"initial_state": -0.25, "screening": -0.05}, "alignment_and_images_included_in_r²SCAN_eV": -0.09, "reference_sites_in_r²SCAN": [{"neighbours": "7 O at 2.05 to 2.27 Å", "Bader_charge_e": 2.66}]}], "structure_in_r²SCAN": {"shape": "One Bi lies on a 7-fold site of Zr, with 7 O at 2.18 to 2.49 Å.", "largest_force_eV_per_Å": 0.03, "triplet_above_the_closed_shell_at_this_structure_and_k_point_eV": 3.52, "nearest_and_most_shifted_atoms": {"columns": "atom, x, y and z (Å from the defect's middle), Bader charge (e), and initial-state shift (eV; O 1s and Zr 3d) from its own site in the perfect crystal, or for one of the defect's own atoms from its reference", "rows": ["Bi1 0.000 0.000 0.000 +2.03 –", "O2 1.867 1.076 0.330 -1.28 -0.14", "O3 1.158 -1.698 -0.770 -1.28 -0.27", "O4 0.749 -0.728 2.031 -1.29 -0.18", "O5 -0.828 1.581 -1.557 -1.34 -0.33", "O6 -1.754 -1.253 1.093 -1.34 -0.37", "O7 -1.268 1.635 1.271 -1.33 -0.21", "O8 -1.285 -1.183 -1.777 -1.35 -0.43", "Zr9 2.471 0.409 2.231 +2.65 -0.21", "Zr10 -0.507 -2.217 2.643 +2.65 -0.22", "Zr11 0.378 -2.234 -2.660 +2.65 -0.24", "Zr12 -2.329 2.590 -0.439 +2.66 -0.16", "Zr13 -2.281 -2.644 -0.429 +2.66 -0.18", "Zr14 -2.738 0.395 2.215 +2.66 -0.19", "Zr15 -1.876 0.400 -3.074 +2.65 -0.20", "O16 -3.492 1.045 0.282 -1.30 -0.18", "Zr17 2.878 -2.675 -0.451 +2.64 -0.25", "O18 -3.149 1.865 -2.336 -1.30 -0.28", "O19 4.104 1.532 1.233 -1.35 -0.28"]}, "primitive_cell_Å": ["5.1534 0.0000 -0.0098", "0.0000 5.2249 0.0000", "-0.8617 0.0000 5.2606"], "supercell_matrix": [[-1, -2, -1], [1, -2, 1], [-2, 1, 1]], "nearest_image_Å": 12.5}, "run_times": ["r²SCAN relaxation in VASP, with core levels and a triplet's single point (144 atoms): 1,823 s on 16 vCPUs (AMD EPYC).", "r²SCAN relaxation of the perfect cell in VASP, with core levels and Bader charges (144 atoms): 405 s on 16 vCPUs (AMD EPYC).", "r²SCAN single point in VASP, and its Bader charges in critic2, 2 runs (144 atoms): 312 to 323 s each on 16 vCPUs (AMD EPYC).", "r²SCAN single points without a core hole and with each, in VASP, from a semilocal warm-up, 3 runs (144 atoms): 577 to 641 s each on 16 vCPUs (AMD EPYC, Intel Xeon).", "HSE06 single point without a core hole, in VASP, from a semilocal warm-up, 2 runs (144 atoms): 1,229 to 1,351 s each on 16 vCPUs (AMD EPYC).", "HSE06 single point with a core hole, in VASP, from a semilocal warm-up, 5 runs (144 atoms): 835 to 1,271 s each on 16 vCPUs (AMD EPYC).", "PBEsol single points without a core hole and with each, in VASP, from a semilocal warm-up, 3 runs (144 atoms): 239 to 523 s each on 16 vCPUs (AMD EPYC).", "PBEsol single point without a core hole, in VASP, from a semilocal warm-up (144 atoms): 140 s on 16 vCPUs (AMD EPYC)."]}